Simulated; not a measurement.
{"formula": "Sc2Pt3Ge2", "space_group": "Pbam", "property": "electric field gradients and quadrupole couplings", "method": {"name": "r²SCAN", "program": "dft", "known_error": "These runs use's own PAW data, which differ from the ground state's."}, "notes": ["The gradients are for atoms at rest. Vzz is the tensor's principal value of largest size. A coupling is the size of eQVzz/h, for the isotope's tabulated quadrupole moment Q (Stone, IAEA, INDC(NDS)-0833, 2021). A site's number counts its element's sites in the structure's order.", "Spin–orbit coupling is left out, which can move the gradients at and beside Pt. In our tests it moved some heavy elements' by next to nothing, and Bi's in Bi₂Se₃ by over half."], "caution": "Some of these results are doubtful; see the notes after them.", "values": {"sites": {"Sc": {"Vzz_1e21_V_per_m2": 1.37, "asymmetry": 0.99, "isotope": "45Sc", "quadrupole_coupling_size_MHz": 7.27, "highest_NQR_line_MHz": 1.39}, "Pt1": {"Vzz_1e21_V_per_m2": -10.3, "asymmetry": 0.76, "Vzz_axis": "at 54° to its shortest bond (to Ge)"}, "Pt2": {"Vzz_1e21_V_per_m2": 12.3, "asymmetry": 0.5, "Vzz_axis": "along c"}, "Ge": {"Vzz_1e21_V_per_m2": 5.56, "asymmetry": 0.69, "isotope": "73Ge", "quadrupole_coupling_size_MHz": 26.4, "highest_NQR_line_MHz": 4.22}}}, "structure": {"cell": {"a": 6.473, "b": 8.902, "c": 4.078}, "sites": [["Sc", "4g", 0.1064, 0.3343, 0], ["Pt", "2a", 0, 0, 0], ["Pt", "4h", 0.1862, 0.5803, 0.5], ["Ge", "4h", 0.0763, 0.8456, 0.5]], "relaxed_in": "r²SCAN", "starting_structure": "a guess, made by putting other elements into another crystal's structure, and relaxing or resizing it with learned potentials"}, "ground_state": {"method": "r²SCAN", "program": "dft", "energy_above_hull_meV_per_atom": 0, "magnetic_order": "none"}, "notes_on_the_results": {"notes": ["By Löwdin's projections in the DFT code, Pt1's d orbitals hold 8.97 electrons, and dxy + dx²−y² − (dxz + dyz)/2 − dz² is +0.05, with z along the axis of Vzz; Pt2's d orbitals hold 8.97 electrons, and dxy + dx²−y² − (dxz + dyz)/2 − dz² is −0.15, with z along the axis of Vzz. These counts move charge from anions to cations, so they compare only between sites with like neighbours, and to about 0.03 electron. A positive imbalance makes Vzz more positive, but uneven p orbitals, which aren't counted, often outweigh it.", "The gradient at Pt1 and Pt2 is what is left of large parts that cancel.", "At Sc and Ge, a coarser mesh of k-points may change the gradient by up to a quarter, or by 0.04 × 10²¹ V/m² where it is small.", "We haven't compared a gradient at Pt1 and Pt2 with measurement, so the known error doesn't cover it.", "Where the asymmetry is near 1, Vzz's sign and axis say little."]}, "run_times": {"this_property": ["r²SCAN single point with electric field gradients (14 atoms, 770 k-points): 2.9 min on 4 vCPUs (Intel Xeon).", "r²SCAN single point with electric field gradients on a coarser k-mesh as a check (14 atoms, 360 k-points): 42 s on 4 vCPUs (Intel Xeon).", "r²SCAN single point (14 atoms, 360 k-points): 15 s on 16 vCPUs (AMD EPYC).", "Together these used 18 vCPU-minutes."]}}